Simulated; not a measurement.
{"formula": "Ca2SnO4", "space_group": "Imma", "property": "point defect", "of": {"defect": "Sb on Sn's site"}, "method": {"name": "r²SCAN supercell at one k-point, searched from several starting structures in PBEsol, relaxed in VASP, given its energies by single points in our DFT code, corrected for its size, and set against HSE06's band edges", "program": "VASP 6.6.1 for the supercells' structures, with our DFT code for their energies, our DFT code for the band edges and the permittivity, and pydefect 0.10.1 for the correction", "known_error": "Twenty donors' levels were 0.15 eV from measured ones on average, but the seven deeper than 0.1 eV were 0.4 off and the worst 1.4; formation energies were 0.5 eV off for Schottky and Frenkel pairs, nearly all in halides, and a like calculation of neutral oxygen vacancies was 0.8 eV off. All those tests but the oxygen vacancies' had VASP's energies for the supercells, and not our DFT code's. The cells weren't relaxed again in our DFT code, which would usually change the energies only slightly."}, "notes": ["Charges from +1 to −1 were calculated, in a supercell of 70 atoms whose images lie 9.5 Å apart. There, at one mean-value k-point, away from Γ, VASP relaxed eleven defect structures with PBEsol, and then, with r²SCAN, the best at each charge that the defect held. A relaxation stops, often at its first step in the second functional, once it is predicted to gain under 4 meV more in the first or 8 meV in the second, and that gain is counted. One that runs out of steps may have up to 50 meV left. The size correction (after Kumagai and Oba) uses a static permittivity of 8.2 to 10.6 by axis.", "The remaining notes are on the crystal's structure and ground state.", "The gap in r²SCAN is typically 20 to 30% too narrow, by our tests."], "caution": "Some of these results are doubtful; see the notes after them.", "values": {"host_band_gap_eV": 3.74, "stable_charges": [1, 0], "further_charges_may_be_stable": true, "transition_levels": [{"charges": "+1/0", "above_valence_band_eV": null, "below_conduction_band_eV": null}], "formation_energy_with_fermi_level_at_valence_band_top_eV": {"+1": -2.67, "0": null, "-1": 4.5}, "formation_energy_with_fermi_level_in_mid_gap_eV": -0.8, "growth_for_these_energies": {"favours_the_defect": "most", "chemical_potentials_from_elements_at_0_K_eV": {"Sb": -0.22, "Sn": -1.01}, "in_equilibrium_with": ["the phases into which the crystal would decompose, in its place", "solid CaSnO₃ from the Materials Project", "solid Ca₂Sb₂O₅ (structure by analogy)", "solid Ca₂Sb₂O₇ from the Materials Project"]}, "unpaired_electrons": {"+1": 0, "0": 1}}, "structure": {"cell": {"a": 6.474, "b": 6.645, "c": 9.523}, "sites": [["Ca", "4a", 0, 0, 0], ["Ca", "4e", 0, 0.25, 0.6114], ["Sn", "4c", 0.25, 0.25, 0.25], ["O", "8h", 0, 0.0373, 0.2486], ["O", "8i", 0.24, 0.25, 0.0364]], "relaxed_in": "r²SCAN", "starting_structure": "a guess, made by putting other elements into another crystal's structure, and relaxing or resizing it with learned potentials"}, "ground_state": {"method": "r²SCAN", "program": "our DFT code", "energy_above_hull_meV_per_atom": 77, "magnetic_order": "none"}, "notes_on_the_results": {"notes": ["Aligned by the mean electrostatic potential, HSE06's valence-band top lies 0.78 eV below r²SCAN's, and its conduction-band bottom 0.26 eV above r²SCAN's, whose gap is 2.69 eV with the supercell's settings. These values leave out spin–orbit coupling, which hardly changes the ground state's gap. Unless it is said below, a deep level stays put while those edges move, so its depth changes by that edge's shift.", "The formation energies and levels are from single points in our DFT code with r²SCAN, at the same k-point, on the structures that VASP relaxed: the perfect cell's and the defect's at charges of +1, 0 and −1, and also as the trapped electron distorts it. The elements' energies are our DFT code's too, as the chemical potentials are. The structures, the spins, the orbitals that decide which states count and the relaxation that follows a capture are VASP's. So are r²SCAN's own gap and band edges above.", "It isn't known whether the defect can turn negative.", "At a charge of +1, it has 6 O at 1.96 to 2.05 Å, where Sn had 6 O at 2.04 to 2.15 Å. At a charge of 0 the defect has the localised electron. 30% of its orbital is on one Sb, with 54% in all on six O nearby. The Sb's 6 bonds to O, of 1.96 to 2.05 Å, lengthen by between 0.11 and 0.15 Å.", "These energies put the crystal 51 meV per atom above its competing phases of other formulas, so it is taken as level with them, which narrows the chemical potentials' range or fixes them.", "The following capture's numbers are only for information, and aren't settled, since the energy of one of its two charges isn't. At a charge of 0 the defect can capture a hole from the valence-band top, which frees 3.28 eV. The atoms then move, by 1.7 amu^½ Å in mass-weighted distance, and give 1.26 eV to phonons, so the emission peaks at 2.02 eV. Of that relaxation, 0.34 eV is the correction for the cell's size, mostly for the ions' polarisation beyond it. The motion and its forces are only those within the cell. By the forces that set off that motion, the phonons' mean energy is 62 meV, and so the Huang–Rhys factor is 20. That makes the band 0.66 eV wide at half its height in the cold, and 0.72 eV at 300 K. The two states' parabolas cross 0.80 eV up, which is the classical barrier to capture without light. Any error in HSE06's gap passes into these energies.", "At a charge of 0 the electron is loosely trapped. In our tests such ones came out up to 1.1 eV deeper than in HSE06, so that charge's energy and levels aren't settled.", "These numbers aren't settled, and are only for information. With the Fermi level at the valence-band top, the formation energy came out at 0.61 eV at a charge of 0. A localised carrier's energy is from an orbital of the distorted cell without it, and moves with its band edge from r²SCAN to HSE06. Counted from the valence-band top, the runs put the level (+1/0) at 3.28 eV.", "O₂ is taken as no richer than at 1000 K and 1 bar, and all else is at 0 K. With the Fermi level less than 2.67 eV above the valence-band top its energy is below zero, so it would form until it had pushed the Fermi level back. No growth is in equilibrium with so unstable a crystal. Its own atoms' chemical potentials are on average 0.05 eV higher than those that are used, and one element's may be many times that, which would shift the formation energies, but not the levels.", "Only the nearest neighbours are listed, so longer bonds may be left out. HSE06 often makes so wide a gap too narrow, by a few tenths of an eV or, in the widest, by over 2 eV, so levels may lie further from one edge or both than is given, and one just inside the true gap may be missed. The edges' error also passes into the formation energies of charged states, and of those with a shallow or localised carrier.", "The remaining notes are on the crystal's structure and ground state.", "The crystal lies 77 meV per atom above another structure of this formula, a measured one (COD 1529022) in space group Pbam."]}, "run_times": {"this_property": ["Our DFT code, r²SCAN single point (14 atoms, 48 k-points): 10 s on 4 vCPUs (AMD EPYC).", "Our DFT code, HSE06 single point with band energies (14 atoms, 48 k-points, bands at 2 k-points): 51 s on 16 vCPUs (AMD EPYC).", "Our DFT code, r²SCAN single point with band energies (14 atoms, 5×5×5 k-mesh, bands at 4 k-points): 15 s on 4 vCPUs (AMD EPYC).", "Our DFT code, r²SCAN DFPT Γ-point phonons, permittivity and Born charges with their ground state (14 atoms, 48 k-points, further k-points of its own for the field's response): 21 s on 16 vCPUs (AMD EPYC).", "pydefect, finite-size charge corrections, 17 runs: 2 to 5 s each on 4 vCPUs (AMD EPYC), summing to 46 s.", "Our DFT code, r²SCAN single point, 5 runs (70 atoms, 1 k-point): from 39 s (charged cell) to 90 s (spin-polarised) on 4 vCPUs (Intel Xeon), summing to 4.4 min.", "Our DFT code, r²SCAN single point with band energies (14 atoms, 5×5×5 k-mesh, bands at 15 k-points): 23 s on 4 vCPUs (Intel Xeon).", "Its runs, timed or not, include those on the perfect crystal, and any on an element, but not those behind its hull of competing phases."]}}